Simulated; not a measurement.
{"formula": "CaTiPd2", "space_group": "P4/mmm", "property": "optical response and colour of a metal", "method": {"name": "r²SCAN", "program": "dft", "known_error": "In our tests on 21 metals, its reflectance near 633 nm missed the measured one by 4 percentage points in the median, but by 19 to 28 in copper, TiN and AuAl₂, and in an earlier test by 38 in VN."}, "notes": ["The spectrum is that of independent particles, without local fields or spin–orbit coupling. The free electrons' damping isn't calculated, but taken as 0.1 eV. The transitions between bands are smeared by 0.1 eV, and their lifetimes, which would smooth peaks and dips, are left out.", "A reflectance is a flat surface's at normal incidence, and the colour is that of its mirror reflection in daylight. They and ε are means over polarisations. The film is free-standing and has that mean ε, and the sunlight is AM1.5G. The sphere is far smaller than the wavelength, and a value for a range is a mean over photon energy. The dip is the lowest clear local minimum from 390 to 750 nm, and its place is only rough.", "The lowest plasmon is taken as the first energy at which ε₁ rises through zero with an ε₂ under 2, or under 5 if that zero is sharp. The strongest peak of energy loss can lie far higher. Over 8 eV ε₁ often grazes zero, so the plasmon can be many eV wide, and another zero could have counted. Its energy hasn't been tested against measurement."], "structure": {"cell": {"a": 3.231, "c": 7.144}, "sites": [["Ca", "1a", 0, 0, 0], ["Ti", "1b", 0, 0, 0.5], ["Pd", "2h", 0.5, 0.5, 0.303]], "relaxed_in": "r²SCAN", "starting_structure": "a calculated one, made by putting other elements into a structure from the Materials Project or the Crystallography Open Database and relaxing it with the learned potential PET-OMat"}, "values": {"unscreened_plasma_energy_of_free_electrons_eV": 4.2, "least_unscreened_plasma_energy_over_polarisations_eV": 3.08, "polarisation_of_plasmon_and_onset": "across c", "lowest_plasmon_eV": 10.35, "interband_onset_eV": null, "reflectance_percent": {"450 nm": 38, "550 nm": 53, "633 nm": 60, "650 nm": 60}, "permittivity_at_633_nm": {"ε1": -3.9, "ε2": 14}, "dip_in_reflectance": {"wavelength_nm": 410, "reflectance_percent": 33}, "interband_ε2": {"0.5 eV": 24, "0.75 eV": 45, "1 eV": 48, "1.25 eV": 22, "1.5 eV": 20, "2 eV": 14, "3 eV": 7.3, "5 eV": 7.3}, "plasmonic_quality_−ε1/ε2_at_633_nm": 0.27, "colour_CIELAB": {"L*": 78, "a*": 0, "b*": 16, "C*": 16}, "sunlight_absorbed_by_an_opaque_piece_percent": 42, "daylight_through_a_10_nm_film_percent": 34, "width_of_hyperbolic_range_eV": 0.0, "absorption_of_a_small_sphere_in_water_um2_per_um3": {"400 to 700 nm": 24, "700 to 1350 nm": 4.9}, "mean_interband_ε2_from_800_to_2500_nm": 34}, "ground_state": {"method": "r²SCAN", "program": "dft", "energy_above_hull_meV_per_atom": 21, "magnetic_order": "none"}, "notes_on_the_results": {"notes": ["The free electrons' plasma energy is 4.20 eV (4.7 across c and 3.1 along c). The plasmon is given for light polarised across c, where the crystal conducts best. That polarisation's ε₁ first rises through zero at 0.63 eV, but with an ε₂ of 55 that is too damped to count as a plasmon. The lowest zero that is sharp, or has little loss, is the plasmon at 10.35 eV.", "Up to 8 eV, the mean ε₂ of the transitions between bands has local peaks of 53 at 0.9 eV and 12 at 4.0 eV. For light polarised across c, the ε₂ of the transitions between bands is already over 1 at 0.3 eV, the lowest energy that is looked at, so no onset is given. A clear window, in which it stays under 1 just above the plasmon, is looked for only where the plasmon lies under 5 eV.", "At 633 nm, by axis, ε is −9.2 + 12i across c and 6.7 + 19i along c. Depending on the polarisation, it reflects 65% across c and 49% along c, a contrast of 16 points.", "Between 0.5 and 5 eV, a small sphere of it in water absorbs with its most prominent peak at 2.64 eV, where its cross-section for each volume is 32 μm² per μm³ and ε is −0.42 + 6.7i for the polarisation that absorbs most. By 5 eV that cross-section has risen further, to 71. The sphere's plasmon needs ε₁ near −3.5 and a small ε₂.", "From 0.81 eV to 2.20 eV, ε₁ is negative for one polarisation and positive for another, and that is the widest of several such stretches. But to count as hyperbolic it has to be larger in size than ε₂ in both, and no such range is 0.05 eV wide. Within that stretch it comes nearest at 1.36 eV, where ε is −18 + 21i across c and 13 + 20i along c."]}, "run_times": {"this_property": ["r²SCAN single point with independent-particle optics (4 atoms, 768 k-points, 192-point k-mesh for the optics, 73 bands, k·p interpolation between the k-points): 31 s on 4 vCPUs (AMD EPYC)."]}}